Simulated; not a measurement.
{"formula": "OsBr4", "space_group": "Pbca", "property": "orbital make-up of the electronic states", "method": {"name": "r²SCAN+rVV10, with Löwdin's projections of the states", "program": "our DFT code", "known_error": "In our tests on 61 crystals, our DFT code and VASP agreed within 0.05 eV on a centre and 1 point on a share nine times in ten, but another choice of orbitals often changes a share by 10 to 60% of itself, and typically moves a centre by 0.1 eV, or by 0.3 for an early metal's d and 0.7 for a metal's p."}, "notes": ["Our DFT code projects the states on free atoms' orbitals, made orthogonal by Löwdin's method, and our own script averages over energy, so counts and shares are approximate.", "A shell's centre is the mean energy of the middle 80% of its filled states, over all its element's atoms, and its marks are the means around their 10% and 90% points. Its count includes its share of the bonds, so a formally empty shell has one too.", "Energies are from the valence-band top, and states are counted down to −12 eV, or −17 for Br 4p. A shell may have gaps between its marks, so its centre is a mean and needn't be a level. Weight in a distant band can pull a mark far out, and the centre too.", "The shares of the highest filled and the lowest empty state are means over any states that are degenerate with them. Those within 0.3 eV can differ, since a flatter band nearby can outweigh that state.", "The rest of the states lies in shells that aren't named, such as most elements' outer s, or in no orbital, as between the atoms. Most metals' empty p shells aren't projected on, so their neighbours' counts and shares take in part of that weight.", "These states are calculated without spin–orbit coupling, which would split Br 4p and Os 5d, and could mix or swap the make-up of the band edges.", "The remaining notes are on the crystal's structure and ground state.", "A real form can lie above another if it is made at high pressure or temperature. DFT can also misrank two forms, as r²SCAN puts rutile above anatase, and hcp Co above bcc.", "The ground state's band edges weren't searched for again with spin–orbit coupling, so its gap with that may be too wide. The ground state's two gaps alone don't show whether spin–orbit coupling has inverted the bands.", "Without a U, the gap in r²SCAN+rVV10 of a compound with moments on an open d shell can be several times too narrow.", "The magnetic orders were compared without spin–orbit coupling, which is strong on Os, and can change which is lowest.", "r²SCAN+rVV10 can choose the wrong magnetic order, or give one to a crystal that really has none."], "caution": "The crystal's structure or ground state is in some doubt; see the notes after the results.", "values": {"filled_shells": {"Os 5d": {"electrons_per_atom": 6.4, "centre_eV": -3.17, "lower_mark_eV": -5.5, "upper_mark_eV": -0.4}, "Br 4p": {"electrons_per_atom": 5.2, "centre_eV": -3.17, "lower_mark_eV": -5.6, "upper_mark_eV": -1.1}}, "shares_within_0.3_eV_of_the_valence_band_top_percent": {"Os 5d": 57, "Br 4p": 41, "the rest": 2}, "shares_within_0.3_eV_of_the_conduction_band_bottom_percent": {"Os 5d": 62, "Br 4p": 36, "the rest": 2}, "shares_of_the_highest_filled_state_percent": {"Os 5d": 54, "Br 4p": 45, "the rest": 1}, "shares_of_the_lowest_empty_state_percent": {"Os 5d": 66, "Br 4p": 33, "the rest": 2}}, "structure": {"cell": {"a": 6.308, "b": 12.013, "c": 14.589}, "sites": [["Os", "8c", 0.0887, 0.1318, 0.1819], ["Br", "8c", 0.0583, 0.7539, 0.4294], ["Br", "8c", 0.0749, 0.7447, 0.1889], ["Br", "8c", 0.2364, 0.5146, 0.3096], ["Br", "8c", 0.2457, 0.0075, 0.0693]], "relaxed_in": "r²SCAN+rVV10", "starting_structure": "a calculated one from the Materials Project"}, "ground_state": {"method": "r²SCAN+rVV10", "program": "our DFT code", "energy_above_hull_meV_per_atom": 32, "magnetic_order": "antiferromagnetic"}, "notes_on_the_results": {"notes": ["The remaining notes are on the crystal's structure and ground state.", "The crystal lies 32 meV per atom above another structure of this formula, one built by analogy with a form of OsCl₄, in space group Cmmm.", "By the formula's charges, its Os has four 5d electrons, and in an octahedron spin–orbit coupling usually leaves such an ion with no moment (J = 0). So the real crystal may well have no moments on Os, and no order of them. In our tests K₂OsBr₆ and Ba₂YIrO₆ kept their moments even with the coupling, though both are really non-magnetic (Warzanowski et al., doi:10.1103/PhysRevB.108.125120, 2023; and Hammerath et al., arXiv:1707.06027, 2017)."]}, "run_times": {"this_property": ["Our DFT code, r²SCAN+rVV10 single point with density of states (40 atoms, 45 k-points, 180-point k-mesh for the density of states, spin-polarised): 17 min on 16 vCPUs (AMD EPYC)."]}}